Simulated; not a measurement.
{"reaction": "Pb(OiPr)4 → PbH(OiPr)3 + Me2CO", "what": "β-Hydride elimination from OiPr in tetraisopropoxolead, in the gas", "ligands": {"OiPr": "isopropoxo"}, "about": "Each species is calculated as one uncharged molecule in vacuum, in its lowest form found, whatever its form in a real solid, liquid or vapour. Molecules are chosen to fill series, and some have never been made.", "series": ["β-Hydride elimination from OiPr in M(OiPr)4, in the gas", "β-Hydride elimination from X in PbX4, in the gas"], "method": {"program": "The DFT code, in Gaussian basis sets, with all electrons and scalar relativity (X2C).", "structures": "Shapes, conformers and spins were searched with the learned potential OrbMol-v2. The lowest few of each spin were then relaxed in PBE0-D3(BJ), which also gave the harmonic vibrations. That used x2c-TZVPPall on C and H, and the energies' basis on other atoms.", "energies": "Single points on those structures, each with a search for lower electronic states, in x2c-TZVPPall (quadruple zeta from K on) with added diffuse functions, and with no counterpoise correction. Open shells are unrestricted, and so is a singlet where that lowers it. Each species has the spin that is lowest in ωB97M-V, which is the main method. ωB97M(2) is a double hybrid.", "thermal_terms": "An ideal gas at 1 bar, of rigid rotors with PBE0-D3(BJ)'s unscaled harmonic vibrations. The entropy of modes under about 100 cm⁻¹ is damped by Grimme's formula. Only one conformer counts, so entropies and free energies of floppy molecules are rough. All the methods share these terms, and the spin–orbit shift.", "charges_and_bond_orders": "Intrinsic charges and spin populations come from the DFT code's own form of intrinsic atomic orbitals, and bond orders are Wiberg–Mayer indices in similar orbitals.", "spin_orbit_coupling": "Its shift is that of self-consistent two-component PBE0, in a triple-zeta basis with spin–orbit core potentials on heavy atoms. A light degenerate radical has its first-order lowering instead, and a free F, Cl or Br atom has its hydride's shift plus that lowering (an atom's from the DFT code's built-in PBE atom)."}, "check_against_measurements": "This kind of step is unchecked, as the check had no such case. On 16 measured enthalpies of reductive elimination (of H2, CH4, SiH4 or a halogen, mostly from groups 13 and 14), ωB97M-V is off by a mean of 11 kJ/mol (3.7%), and passes the marks that were set beforehand.", "check_of_the_search": "Of 139 random reactions that were searched again, with 2.5 times the effort and other random starts, 0 of 263 species and 2 of 32 saddles came out over 4 kJ/mol lower. The largest fall in a barrier was 41 kJ/mol (13%). The reaction enthalpies moved by a mean of 0.1 kJ/mol (0.04%). That leaves out 1 whose repeat hadn't ended.", "products_less_reactants": {"enthalpy_at_298_K_kJ_per_mol": {"ωB97M-V": 38.1, "PBE0-D3(BJ)": 47.8, "r²SCAN-D4": 56.4, "ωB97M(2)": 46.5}, "agreement": "The 4 values agree on its sign. They span 18 kJ/mol, or 48% of ωB97M-V's.", "its_parts_kJ_per_mol": {"ωB97M-V electronic energy": 59.0, "spin–orbit shift": -2.9, "PBE0-D3(BJ) zero-point energy": -20.7, "heating to 298 K": 2.7}, "PBE0-D3(BJ)_entropy_at_298_K_J_per_mol_K": 203, "ωB97M-V_Gibbs_energy_at_1_bar_kJ_per_mol": {"298 K": -22, "500 K": -65, "700 K": -108}, "D3(BJ)_dispersion's_part_of_PBE0's_value_kJ_per_mol": 21.7}, "barrier": {"path": "One step, in the reactant's spin, in which a hydrogen moves from the ligand's β carbon to the centre, through a four-membered ring. No other mechanism was searched, and one may be faster.", "search": "It's the lowest found in 48 tries with the learned potential OrbMol-v2, refined in PBE0-D3(BJ). Only the potential's own saddle, which lies close by, was followed downhill to both sides.", "check_against_measurements": "This reaction counts as unchecked, as the check had too few cases like it. A check on 9 measured activation energies (of β-hydride elimination from alkyls of B, Al and Ga, and of the decay of SiH4, Si2H6 and GeH4) missed its marks, as only 5 gave a saddle in PBE0. With ωB97M-V added for such saddles, 9 of the same cases give one, and ωB97M-V is off by a mean of 10 kJ/mol (6.3%), and most on Si2H6, whose saddle lies under its products. Its changes between like molecules are 83% off, and too few are clear for a verdict.", "from_the_separate_reactants_to_the_saddle_without_tunnelling": {"enthalpy_at_298_K_kJ_per_mol": {"ωB97M-V": 178.2, "PBE0-D3(BJ)": 168.7, "r²SCAN-D4": 155.2, "ωB97M(2)": 176.9}, "agreement": "The 4 values agree on its sign. They span 23 kJ/mol, or 13% of ωB97M-V's.", "its_parts_kJ_per_mol": {"ωB97M-V electronic energy": 194.2, "spin–orbit shift": 1.2, "PBE0-D3(BJ) zero-point energy": -18.3, "heating to 298 K": 1.1}, "PBE0-D3(BJ)_entropy_at_298_K_J_per_mol_K": 21, "ωB97M-V_Gibbs_energy_at_1_bar_kJ_per_mol": {"298 K": 172, "500 K": 167, "700 K": 163}, "D3(BJ)_dispersion's_part_of_PBE0's_value_kJ_per_mol": 7.9}, "saddle_in_PBE0-D3(BJ)": {"imaginary_wavenumber_cm⁻¹": 874, "breaking": [{"bond": "C–H", "length_Å": 1.578, "order": 0.33}, {"bond": "Pb–O", "length_Å": 2.317, "order": 0.29}], "forming": [{"bond": "Pb–H", "length_Å": 1.929, "order": 0.4}], "moving_hydrogen's_intrinsic_charge_e": -0.14, "centre's_intrinsic_charge_e": 1.53, "atoms_Å": "Pb 0.000 0.000 0.000; C 0.581 -0.126 3.610; C 1.036 1.002 2.706; C 2.252 1.722 3.261; O 1.414 0.517 1.430; H 0.305 0.253 4.596; H -0.295 -0.624 3.189; H 1.382 -0.859 3.734; H 0.215 1.721 2.607; H 3.087 1.027 3.366; H 2.557 2.528 2.592; H 2.029 2.148 4.242; C 0.737 -4.192 0.779; C 1.101 -2.719 0.741; C 2.435 -2.479 0.063; O 0.042 -2.076 0.051; H 1.492 -4.755 1.330; H -0.229 -4.333 1.265; H 0.674 -4.591 -0.236; H 1.158 -2.346 1.771; H 2.392 -2.801 -0.980; H 3.234 -3.030 0.564; H 2.702 -1.420 0.099; C -3.054 1.709 -0.477; C -2.565 0.595 0.406; C -3.539 -0.510 0.696; O -1.694 0.880 1.313; H -3.619 1.344 -1.333; H -2.221 2.324 -0.812; H -3.713 2.329 0.143; H -1.777 -0.162 -0.733; H -4.262 -0.110 1.417; H -4.079 -0.834 -0.193; H -3.032 -1.355 1.158; C 1.206 3.451 -2.271; C 1.433 2.353 -1.247; C 2.816 1.746 -1.358; O 0.420 1.387 -1.482; H 0.205 3.870 -2.168; H 1.310 3.049 -3.281; H 1.936 4.252 -2.138; H 1.318 2.783 -0.243; H 2.942 1.273 -2.334; H 3.587 2.510 -1.239; H 2.970 0.999 -0.576"}}, "rates": {"method": "Transition-state theory for this one path, with no tunnelling or recrossing. It's capped where the step or its reverse would outrun the collisions of hard spheres 5 Å across. It's the forward rate alone, in the high-pressure limit, so a small molecule at a reactor's pressure can be far slower, and a surface far faster. The rates aren't checked against measurements, and an error of 10 kJ/mol changes one 8-fold at 300 °C. The methods share their entropies, whose error can be tenfold too, and isn't in the spread.", "200 °C": {"log10_of_the_rate_per_s": {"ωB97M-V": -5.6, "PBE0-D3(BJ)": -4.5, "r²SCAN-D4": -3.0, "ωB97M(2)": -5.4}, "spread_across_methods_in_powers_of_ten": 2.5, "in_ωB97M-V": {"set_by": "the saddle", "ΔH_kJ_per_mol": 179, "log10_of_the_prefactor_of_exp(−ΔH/RT)_per_s": 14.1}}, "300 °C": {"log10_of_the_rate_per_s": {"ωB97M-V": -2.0, "PBE0-D3(BJ)": -1.2, "r²SCAN-D4": 0.1, "ωB97M(2)": -1.9}, "spread_across_methods_in_powers_of_ten": 2.1, "in_ωB97M-V": {"set_by": "the saddle", "ΔH_kJ_per_mol": 179, "log10_of_the_prefactor_of_exp(−ΔH/RT)_per_s": 14.2}}, "400 °C": {"log10_of_the_rate_per_s": {"ωB97M-V": 0.5, "PBE0-D3(BJ)": 1.2, "r²SCAN-D4": 2.2, "ωB97M(2)": 0.6}, "spread_across_methods_in_powers_of_ten": 1.8, "in_ωB97M-V": {"set_by": "the saddle", "ΔH_kJ_per_mol": 179, "log10_of_the_prefactor_of_exp(−ΔH/RT)_per_s": 14.3}}}, "species": [{"species": "Pb(OiPr)4", "name": "tetraisopropoxolead", "formula": "C12H28O4Pb", "spin": "singlet", "starts_relaxed": {"by the learned potential": 88, "by DFT, until clearly higher": 2}, "in_PBE0-D3(BJ)": {"bonds_to_the_centre": [{"ligand": "OiPr", "count": 4, "distances_Å": {"Pb–O": 2.069}, "bond_order": 0.7, "relaxed_force_constant_N_per_m": 235, "ligand's_intrinsic_charge_e": -0.39}], "angles_degrees": {"O–Pb–O": [108, 112]}, "centre's_charge_e": {"intrinsic": 1.55, "Bader": 2.02}, "dipole_moment_D": 0.02, "highest_filled_level_eV": -7.42, "orbital_gap_eV": 4.8, "zero_point_energy_kJ_per_mol": 1025.2, "entropy_at_298_K_J_per_mol_K": 683, "strongest_harmonic_infrared_bands_[cm⁻¹,km/mol]": [[989, 311], [1196, 282], [1335, 176], [3118, 132], [3133, 141]], "atoms_Å": "Pb 0.000 0.000 0.000; C 0.609 1.988 2.929; C 1.177 0.597 2.724; C 0.267 -0.481 3.279; O 1.509 0.368 1.367; H 0.456 2.193 3.991; H 1.292 2.739 2.529; H -0.354 2.084 2.421; H 2.145 0.531 3.242; H -0.725 -0.418 2.818; H 0.679 -1.472 3.085; H 0.131 -0.364 4.356; C -0.145 -2.753 -2.308; C 0.191 -2.905 -0.837; C 1.681 -2.814 -0.577; O -0.547 -1.995 -0.040; H 0.347 -3.528 -2.901; H -1.222 -2.835 -2.462; H 0.189 -1.779 -2.676; H -0.159 -3.889 -0.495; H 2.077 -1.861 -0.946; H 2.220 -3.610 -1.095; H 1.893 -2.888 0.490; C -3.436 -0.483 0.933; C -2.944 0.703 0.126; C -3.002 0.444 -1.367; O -1.655 1.116 0.545; H -4.470 -0.726 0.676; H -3.390 -0.261 2.000; H -2.819 -1.363 0.731; H -3.581 1.570 0.349; H -2.414 -0.445 -1.624; H -4.027 0.259 -1.694; H -2.606 1.294 -1.923; C 2.982 1.263 -1.566; C 1.579 1.613 -2.021; C 1.050 2.860 -1.341; O 0.698 0.513 -1.879; H 3.336 0.369 -2.080; H 2.998 1.077 -0.488; H 3.675 2.080 -1.780; H 1.594 1.793 -3.105; H 1.062 2.737 -0.252; H 1.671 3.727 -1.575; H 0.027 3.069 -1.655"}}, {"species": "PbH(OiPr)3", "name": "hydridotriisopropoxolead", "formula": "C9H22O3Pb", "spin": "singlet", "starts_relaxed": {"by the learned potential": 56, "by DFT, until clearly higher": 2}, "in_PBE0-D3(BJ)": {"bonds_to_the_centre": [{"ligand": "H", "count": 1, "distances_Å": {"Pb–H": 1.729}, "bond_order": 0.87, "relaxed_force_constant_N_per_m": 207, "ligand's_intrinsic_charge_e": -0.07}, {"ligand": "OiPr", "count": 3, "distances_Å": {"Pb–O": 2.056}, "bond_order": 0.71, "relaxed_force_constant_N_per_m": 260, "ligand's_intrinsic_charge_e": -0.45}], "angles_degrees": {"H–Pb–O": [115], "O–Pb–O": [104]}, "centre's_charge_e": {"intrinsic": 1.41, "Bader": 1.81}, "dipole_moment_D": 0.08, "highest_filled_level_eV": -7.5, "orbital_gap_eV": 5.41, "zero_point_energy_kJ_per_mol": 785.0, "entropy_at_298_K_J_per_mol_K": 590, "strongest_harmonic_infrared_bands_[cm⁻¹,km/mol]": [[987, 200], [1142, 123], [1160, 171], [1888, 134], [3130, 181]], "atoms_Å": "Pb 0.000 0.000 0.000; H -1.355 -0.070 -1.072; C 1.091 -3.164 1.540; C 1.959 -2.075 0.942; C 3.327 -2.583 0.534; O 1.352 -1.533 -0.222; H 1.567 -3.605 2.419; H 0.922 -3.953 0.804; H 0.126 -2.756 1.849; H 2.097 -1.293 1.703; H 3.226 -3.360 -0.227; H 3.855 -3.003 1.392; H 3.926 -1.772 0.117; C 3.183 1.216 -1.391; C 2.561 1.569 -0.055; C 3.079 2.883 0.495; O 1.151 1.695 -0.174; H 2.810 0.252 -1.742; H 2.938 1.981 -2.131; H 4.270 1.148 -1.311; H 2.817 0.774 0.660; H 4.163 2.848 0.625; H 2.836 3.697 -0.191; H 2.619 3.100 1.460; C 0.246 0.066 4.243; C 0.255 0.761 2.896; C -0.344 2.152 2.958; O -0.477 -0.062 2.000; H -0.780 -0.047 4.598; H 0.692 -0.926 4.163; H 0.808 0.643 4.980; H 1.300 0.854 2.566; H -1.389 2.094 3.270; H 0.197 2.779 3.670; H -0.293 2.633 1.980"}}, {"species": "Me2CO", "name": "acetone", "formula": "C3H6O", "smiles": "CC(C)=O", "spin": "singlet"}], "run_times": ["search over shapes, conformers and spins, with the learned potential OrbMol-v2, 3 runs (10 to 45 atoms): 17 to 1,390 s each on 4 vCPUs (AMD EPYC, Intel Xeon).", "PBE0-D3(BJ) relaxations and vibrations, in the DFT code (45 atoms): 790 s on 32 vCPUs (AMD EPYC).", "single points in four functionals, with PBE0's charges and bond orders, in the DFT code, 2 runs (45 atoms): 228 to 265 s each on 32 vCPUs (AMD EPYC).", "PBE0-D3(BJ) relaxations and vibrations, in the DFT code (35 atoms): 1,035 s on 16 vCPUs (Intel Xeon).", "single points in four functionals, with PBE0's charges and bond orders, in the DFT code (35 atoms): 392 s on 16 vCPUs (AMD EPYC).", "PBE0-D3(BJ) relaxations and vibrations, in the DFT code (10 atoms): 15 s on 4 vCPUs (AMD EPYC).", "single points in four functionals, with PBE0's charges and bond orders, in the DFT code (10 atoms): 29 s on 4 vCPUs (AMD EPYC).", "PBE0 single points without and with spin–orbit coupling, in the DFT code, 3 runs (35 to 45 atoms): 34 to 68 s each on 16 vCPUs (AMD EPYC).", "PBE0 single points without and with spin–orbit coupling, in the DFT code (10 atoms): 5 s on 4 vCPUs (AMD EPYC).", "search for the saddle point, with the learned potential OrbMol-v2 (45 atoms): 2,620 s on 4 vCPUs (AMD EPYC).", "PBE0-D3(BJ) saddle search and vibrations, in the DFT code (45 atoms): 411 s on 32 vCPUs (AMD EPYC)."]}